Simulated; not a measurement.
{"formula": "GaAs", "space_group": "F-43m", "property": "the gap in a hybrid that is tuned to an exact condition in this crystal", "method": {"name": "an optimally tuned hybrid, starting from the crystal as relaxed in r²SCAN", "program": "Our DFT code; Quantum ESPRESSO 7.5 and the patched development version 8.0dev_s227 for the tuning; Wannier90 4.0.3", "run_in": "an optimally tuned hybrid with spin–orbit coupling", "in_general": "It is a PBE-based variant of Wing et al.'s hybrid (arXiv:2012.03278). Exact exchange has a share 1/ε∞ at long range. At short range it is tuned until removing an electron from a valence Wannier function costs its level's depth. Elements beyond Ni bring spin–orbit coupling. On 16 simple solids' measured cells, ours missed measured gaps by 0.13 eV on average, 0.4 at worst, allowing for omitted zero-point motion. Quantum ESPRESSO gives the energies, Wannier90 the function, pydefect the images' term and our DFT code the bands. Our own scripts find the share and the function's level and spread, and take spin–orbit coupling and off-mesh edges from a simpler hybrid.", "caveats": ["With r²SCAN's permittivity in place of a hybrid's, this version's gaps lay 0.1 eV under the published method's on average in 16 solids, and 0.3 eV under at most."]}, "notes": ["The crystal as relaxed in r²SCAN was calculated, with no atom moved, in a hybrid based on PBE whose share of exact exchange changes smoothly with the distance between electrons, from one value to another, and is half-way at 1.3 Å. That distance, set by a range parameter of 0.2 per bohr, is held fixed. Quantum ESPRESSO and Wannier90 tuned the share, and our DFT code gave the bands."], "structure": {"cell": {"a": 5.666}, "sites": [["Ga", "4a", 0, 0, 0], ["As", "4c", 0.25, 0.25, 0.25]], "relaxed_in": "r²SCAN", "starting_structure": "a measured one from the Crystallography Open Database"}, "values": {"band_gap_by_the_optimally_tuned_hybrid_in_eV": 1.25, "excess_of_the_least_direct_gap_over_the_band_gap_by_the_optimally_tuned_hybrid_in_eV": 0, "tuned_share_of_exact_exchange_at_short_range_in_%": 25.3, "spread_of_the_Wannier_function_that_it's_tuned_on_in_Å²": 3.68}, "notes_on_the_results": {"notes": ["At long range the share is 8.6%, the inverse of the electronic permittivity, which by perturbation theory in r²SCAN is 11.6.", "The share at short range was tuned on a Wannier function of the topmost isolated valence bands (3 per formula unit), the one whose mean level was highest in a first trial. Its centre is 0.43 Å from As, and its spread is 3.68 Å².", "In exact theory, taking an electron out of the highest filled level costs just that level's depth. A solid's bands are too spread out to show whether a hybrid obeys this, so it is asked of the function. In a cell of 32 atoms, with 0.20 eV added for the hole's periodic images, taking the electron out cost 0.03 eV more than the depth at a share of 23%, and 0.03 eV less than the depth at a share of 27%. A straight line through those gives the tuned share, 25.3%. An error of a tenth in the images' term would move that by 1.3 points.", "Band gap in the tuned hybrid, with spin–orbit coupling: 1.25 eV, direct, at Γ. Without the coupling the band gap is 1.37 eV."]}, "run_times": {"this_calculation": ["Our DFT code, r²SCAN DFPT permittivity and Born charges with their ground state (2 atoms, 8×8×8 k-mesh, 10×10×10 non-uniform k-mesh for the field's response in a reduced basis): 1.9 min on 4 vCPUs (Intel Xeon).", "pydefect, image-charge correction: 2 s on 4 vCPUs (AMD EPYC).", "Our DFT code, PBE-based global hybrid single point (2 atoms, 7×7×7 k-mesh): 5 s on 16 vCPUs (Intel Xeon).", "Our DFT code, PBE-based global hybrid single point with band energies (2 atoms, 7×7×7 k-mesh, bands at 1 k-point): 7 s on 16 vCPUs (Intel Xeon).", "Our DFT code, range-separated hybrid single point (2 atoms, 7×7×7 k-mesh): 6 s on 16 vCPUs (Intel Xeon).", "Our DFT code, r²SCAN+SOC single point with band energies (2 atoms, 6×6×6 k-mesh, with a search for the band edges over many further k-points): 9 s on 4 vCPUs (Intel Xeon).", "Our DFT code, PBE-based global hybrid+SOC single point (2 atoms, 7×7×7 k-mesh): 18 s on 16 vCPUs (Intel Xeon)."]}}